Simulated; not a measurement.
{"fragment": "CH3NH", "formula": "CH4N", "face": "θ-CuAl₂(101)", "about": "Part of a network of reactions for the thermal atomic layer deposition of CuAl2 on itself. The slab was cut from the crystal at rev-vdW-DF2's lattice (a = 6.044, c = 4.870 Å), and is 6.3 Å thick, with its lowest 42% of atoms held and Al and Cu outermost. In rev-vdW-DF2 its surface energy is 20% above that of the lowest face that was tried, (001), at chemical potentials midway between those of the film's equilibria with its two neighbouring solids. In rev-vdW-DF2's tests of this slab with Cl, CO and an adatom, a finer k-mesh than the energies' moved an energy of adsorption by up to 0.03 eV (2.5%), a wider cell (where the site was the same) by 0.01 eV (1.1%), and more held layers by 0.11 eV (10.4%), where the percentages are of those energies' mean size. By rev-vdW-DF2's static energies this ending would take up more Al even at the film's Al-poor limit, so a lone fragment here binds to a face that would probably be partly covered. The film is taken to be this form of the crystal, though it may grow in another, or be amorphous.", "method": "Plane-wave PAW DFT. rev-vdW-DF2 made the structures and vibrations, from starts that learned potentials proposed, and r²SCAN+rVV10, optB88-vdW and RPBE are single points on those structures. optB88-vdW is close kin to rev-vdW-DF2, so their agreement shows little, and RPBE has no dispersion, so it binds large fragments too weakly. A star marks what is adsorbed. Each fragment is alone in its cell on a clean face, where a film that grows is crowded and rough. Energies are electronic, with no zero-point energy unless they say so. The slab is Al48Cu24, with its lowest 30 atoms held, in a cell of 1.41 nm² by 22.5 Å, with a dipole correction. Its k-mesh is 2×2 shifted for structures and 3×3 shifted for energies, which are extrapolated from a Gaussian smearing of 0.2 eV. Each energy had a search for lower electronic states. rev-vdW-DF2's also tested for a magnet, and the other methods have spin only where it found one. Free molecules and solids were relaxed in rev-vdW-DF2 too, in cells and meshes of their own, and each method has one cutoff for them and the slab. Atoms count as bonded within 1.22 times the sum of their covalent radii plus 0.1 Å, and hollows of different stacking aren't told apart. Wavenumbers are with the slab held still, so by the reduced mass the stretch of a bond to one of its atoms is too low, by up to about half where that atom is much the lighter.", "search": "The learned potential PET-MAD relaxed 40 starts, which were made by docking it at random sites. It then tried 16 changes to the lowest. Another learned potential relaxed 96 more starts. DFT relaxed 3 of the proposed structures.", "known_errors": ["Against 9 binding energies of H, O and small molecules on Ru, Rh and Ir, derived from measurements, the mean absolute error was 0.33 eV (29% of the mean size) in rev-vdW-DF2, 0.49 (43%) in r²SCAN+rVV10, 0.33 (29%) in optB88-vdW and 0.29 (25%) in RPBE. In rev-vdW-DF2, all of them were too strong. RPBE's error is mostly that of NH₃ and two alkanes, which it binds too weakly or not at all. In rev-vdW-DF2, 7 differences between them of over 0.2 eV (0.61 on average) were 25% off, and 100% had the right sign. So rev-vdW-DF2 missed our pass mark (0.2 eV and 25%, with differences under 50% off and 85% right in sign). Trends between faces are barely tested. No measured case had a halogen, a precursor or a large ligand, or was on Mo or a compound.", "A random 75 early fragments were searched again, about three times as hard and from another seed. In rev-vdW-DF2 that found a state over 0.1 eV lower (3% of a mean formation energy) in 6 of them, by at most 0.8 eV. The larger ones among them had had about 50 to 65 starts on PET-MAD, where later ones have 112."], "first_starts_that_became_something_else_on_PET-MAD": {"CH2NH* + H*": 1}, "formation_energy_eV": {"reaction": "CH4(g) + NH3(g) → CH3NH* + 1.5 H2(g)", "rev-vdW-DF2": -0.05, "r²SCAN+rVV10": -0.11, "optB88-vdW": -0.11, "RPBE": 0.62, "range": "0.73 eV, 328% of their mean size (0.06 eV without RPBE)", "signs": "differ, but only by RPBE's"}, "in_rev-vdW-DF2": {"bonded": "N to 1 Al and 1 Cu", "bonds_to_the_slab_Å": {"N5–Al(s)": [1.89], "N5–Cu(s)": [2.08]}, "own_bonds_Å": {"C1–H2": 1.1, "C1–H3": 1.1, "C1–H4": 1.1, "C1–N5": 1.48, "N5–H6": 1.02}, "bader_charge_e": -0.69, "bader_charges_e": {"C1": 0.32, "H2": 0.01, "H3": 0.01, "H4": -0.0, "N5": -1.36, "H6": 0.35}, "work_function_eV": {"clean": 4.6, "with_it": 4.26}, "d_band_centre_of_the_bonded_atoms_when_clean_eV": -3.3, "largest_move_of_a_slab_atom_Å": 0.16, "wavenumbers_cm-1": "67 132 171 237 327 465 720 1012 1028 1103 1319 1401 1436 1450 2917 2978 2993 3367", "poses_and_their_eV_above_it_on_the_structures_mesh": [["N to 1 Al and 1 Cu", 0.0], ["N to 1 Al and 1 Cu", 0.04], ["N to 2 Al", 0.2]], "structure_Å": "C1 0.00 0.00 2.34; H2 0.57 -0.78 2.87; H3 -0.37 0.74 3.08; H4 -0.87 -0.48 1.88; N5 0.83 0.63 1.29; H6 1.66 1.06 1.72; Cu(s) 1.53 -0.60 -0.23; Al(s) 0.07 1.68 -0.08"}, "run_times": ["a search for a fragment's poses with the learned potential PET-MAD (78 atoms): 210 s on 16 vCPUs (AMD EPYC).", "relaxations with a learned potential, and not DFT (78 atoms): 14 s on one shared H100.", "rev-vdW-DF2 relaxation of a slab, 4 runs (72 to 78 atoms): 53 to 119 s each on 16 vCPUs (AMD EPYC, Intel Xeon).", "rev-vdW-DF2 single point on a slab, with a search for lower electronic states, 3 runs (72 to 78 atoms): 18 to 306 s each on 16 vCPUs (AMD EPYC, Intel Xeon).", "r²SCAN+rVV10 single point on a slab, with a search for lower electronic states, 2 runs (72 to 78 atoms): 108 to 152 s each on 16 vCPUs (AMD EPYC, Intel Xeon).", "optB88-vdW single point on a slab, with a search for lower electronic states, 2 runs (72 to 78 atoms): 28 to 38 s each on 16 vCPUs (AMD EPYC).", "RPBE single point on a slab, with a search for lower electronic states, 2 runs (72 to 78 atoms): 21 to 37 s each on 16 vCPUs (AMD EPYC).", "rev-vdW-DF2 force constants of an adsorbate by finite differences in the DFT code (78 atoms): 1,367 s on 16 vCPUs (Intel Xeon)."]}